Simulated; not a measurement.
{"formula": "Sc6ZnIn", "space_group": "P4/mmm", "property": "orbital make-up of the electronic states", "method": {"name": "r²SCAN, with Löwdin's projections of the states", "program": "our DFT code", "known_error": "In our tests on 61 crystals, our DFT code and VASP agreed within 0.05 eV on a centre and 1 point on a share nine times in ten, but another choice of orbitals often changes a share by 10 to 60% of itself, and typically moves a centre by 0.1 eV, or by 0.3 for an early metal's d and 0.7 for a metal's p."}, "notes": ["Our DFT code projects the states on free atoms' orbitals, made orthogonal by Löwdin's method, and our own script averages over energy, so counts and shares are approximate.", "A shell's centre is the mean energy of the middle 80% of its filled states, over all its element's atoms, and its marks are the means around their 10% and 90% points. Its count includes its share of the bonds, so a formally empty shell has one too.", "In our tests against measurement (in arXiv:1505.05245 and arXiv:2007.11150), r²SCAN put the d states of Zn and Cd 1.6 to 3.2 eV too high.", "Energies are from the Fermi level, and states are counted down to −17 eV. A shell may have gaps between its marks, so its centre is a mean and needn't be a level. Weight in a distant band can pull a mark far out, and the centre too.", "Densities of states are of both spins, and are converged to about 5%, except beside narrow peaks and in dips. Those at the Fermi level are averaged over about 0.1 eV, so beside a steep edge they take in its tail.", "The rest of the states lies in shells that aren't named, such as most elements' outer s, or in no orbital, as between the atoms. Most metals' empty p shells aren't projected on, so their neighbours' counts and shares take in part of that weight.", "The d shell of Sc is wide enough to take in part of the neighbours' states, so its weight in the filled states and at the Fermi level can be too high.", "These states are calculated without spin–orbit coupling, which would split In 5p.", "The remaining notes are on the crystal's structure and ground state.", "r²SCAN can give a metal moments that are too large, or that the real one lacks, and can choose the wrong order."], "caution": "The crystal's structure or ground state is in some doubt; see the notes after the results.", "structure": {"cell": {"a": 4.471, "c": 8.875}, "sites": [["Sc", "1a", 0, 0, 0], ["Sc", "1b", 0, 0, 0.5], ["Sc", "4i", 0, 0.5, 0.2419], ["Zn", "1c", 0.5, 0.5, 0], ["In", "1d", 0.5, 0.5, 0.5]], "relaxed_in": "r²SCAN", "starting_structure": "a calculated one from the Alexandria database"}, "values": {"filled_shells": {"Sc 3d": {"electrons_per_atom": 1.9, "centre_eV": -0.99, "lower_mark_eV": -3.0, "upper_mark_eV": -0.2}, "Zn 3d": {"electrons_per_atom": 9.9, "centre_eV": -6.7, "lower_mark_eV": -6.7, "upper_mark_eV": -6.7}, "In 5s": {"electrons_per_atom": 1.3, "centre_eV": -5.85, "lower_mark_eV": -6.8, "upper_mark_eV": -3.4}, "In 5p": {"electrons_per_atom": 3.0, "centre_eV": -1.87, "lower_mark_eV": -3.6, "upper_mark_eV": -0.7}}, "states_at_the_fermi_level_per_eV_per_atom": 0.83, "mean_states_per_eV_per_atom_in_ranges_from_the_fermi_level": {"−1.5 to 0 eV": 1.0, "−0.3 to 0 eV": 1.11, "0 to 0.3 eV": 0.74, "0 to 1.5 eV": 1.15}, "shares_at_the_fermi_level_percent": {"Sc 3d": 84, "In 5p": 2, "the rest": 13}, "states_at_the_fermi_level_per_eV_per_atom_of_its_element": {"Sc 3d": 0.94, "Zn 3d": 0.015, "In 5s": 0.006, "In 5p": 0.15}}, "ground_state": {"method": "r²SCAN", "program": "our DFT code", "energy_above_hull_meV_per_atom": 69, "magnetic_order": "ferromagnetic", "kind_of_order_is_decided_in_this_method": false}, "notes_on_the_results": {"notes": ["Within 1.5 eV of the Fermi level the density of states, per eV and atom and averaged over about 0.1 eV, is highest (1.93) at +0.85 eV. Within 1.5 eV of the Fermi level it is lowest (0.58) at −1.40 eV.", "The remaining notes are on the crystal's structure and ground state.", "The magnetic order is undecided, since the lowest states are too close to rank with confidence."]}, "run_times": {"this_property": ["Our DFT code, r²SCAN single point with density of states (8 atoms, 256 k-points, 1,800-point k-mesh for the density of states, spin-polarised): 38 s on 16 vCPUs (AMD EPYC)."]}}